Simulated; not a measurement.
{"formula": "LaTa3O9", "space_group": "C2/m", "property": "Seebeck coefficient against doping and temperature", "of": {"carriers": "electrons"}, "method": {"name": "Boltzmann equation at a constant relaxation time, on HSE06's bands with spin–orbit coupling, as our own script fitted them to its levels and r²SCAN's", "program": "The DFT code and BoltzTraP2 26.3.1", "known_error": "In our only tests with gaps over 1 eV in r²SCAN, on three oxides and TiCoSb, whose gaps reach 2.2 eV, it fell short of all 14 measured coefficients, typically by a third."}, "notes": ["BoltzTraP2 interpolated the bands from 333 k-points that symmetry leaves distinct, and misses further points near the edges by about 1 meV.", "Each mass is that of one parabolic band with as many electrons and the same conductivity or Seebeck coefficient.", "While one sign of carrier conducts, the coefficient depends on how the relaxation time changes with energy, and not on its length. The second set of values has scattering in proportion to the density of states, which in doped crystals missed measurements by more, nearly always falling short, and sometimes had the wrong sign.", "Doping only moves the Fermi level in the static crystal's bands, which is crude at 10²¹ per cm³. Phonon drag and polarons are left out, and whether the crystal can be so doped or so heated isn't calculated.", "The remaining notes are on the crystal's structure and ground state.", "The gap in r²SCAN is typically 20 to 30% too narrow, by our tests."], "caution": "Some of these results are doubtful; see the notes after them.", "values": {"net_doping_per_cm3": [1e+18, 1e+19, 1e+20, 1e+21], "seebeck_coefficient_microvolt_per_K": {"300 K": [-484, -290, -127, -24], "600 K": [-586, -389, -202, -53], "900 K": [-638, -441, -247, -82]}, "seebeck_coefficient_with_scattering_by_density_of_states_microvolt_per_K": {"300 K": [-417, -226, -75, -11], "600 K": [-521, -326, -150, -23], "900 K": [-581, -384, -197, -37]}, "seebeck_coefficient_by_axis_microvolt_per_K": {"best conducting": {"300 K": [-484, -291, -128, -24], "600 K": [-587, -390, -203, -50], "900 K": [-638, -440, -246, -76]}, "second": {"300 K": [-485, -291, -128, -23], "600 K": [-587, -390, -203, -50], "900 K": [-638, -440, -246, -76]}, "third": {"300 K": [-443, -248, -78, -101], "600 K": [-532, -336, -157, -244], "900 K": [-683, -488, -325, -288]}}, "conductivity_over_relaxation_time_1e18_per_ohm_m_s": {"300 K": [0.057, 0.56, 5.5, 45], "600 K": [0.054, 0.54, 5.3, 44], "900 K": [0.051, 0.51, 5.0, 42]}, "conductivity_over_relaxation_time_by_axis_1e18_per_ohm_m_s": {"best conducting": {"300 K": [0.085, 0.85, 8.3, 69], "600 K": [0.082, 0.81, 8.0, 66], "900 K": [0.077, 0.77, 7.6, 62]}, "second": {"300 K": [0.081, 0.8, 7.9, 65], "600 K": [0.077, 0.77, 7.6, 63], "900 K": [0.073, 0.73, 7.2, 59]}, "third": {"300 K": [0.004, 0.039, 0.27, 0.87], "600 K": [0.0025, 0.025, 0.2, 1.9], "900 K": [0.0022, 0.022, 0.21, 3.7]}}, "fermi_level_above_the_conduction_band_bottom_eV": {"300 K": [-0.08, -0.01, 0.08, 0.33], "600 K": [-0.22, -0.09, 0.04, 0.33], "900 K": [-0.38, -0.2, 0.0, 0.31]}, "conductivity_mass_in_electron_masses": {"300 K": [0.5, 0.5, 0.51, 0.63], "600 K": [0.52, 0.52, 0.53, 0.65], "900 K": [0.55, 0.56, 0.56, 0.68]}, "seebeck_mass_in_electron_masses": {"300 K": [0.93, 0.94, 1.0, 0.81], "600 K": [1.0, 1.0, 1.1, 0.89], "900 K": [1.0, 1.0, 1.0, 0.96]}, "highest_power_factor_over_relaxation_time_1e10_W_per_m_K2_s": {"300 K": 9.3, "600 K": 24, "900 K": 37}, "doping_at_that_power_factor_per_cm3": {"300 K": 2e+20, "600 K": 2e+20, "900 K": 3e+20}, "seebeck_coefficient_at_that_power_factor_microvolt_per_K": {"300 K": -98, "600 K": -146, "900 K": -160}, "with_a_coefficient_of_at_least_100_microvolt_per_K": {"highest_power_factor_over_relaxation_time_1e10_W_per_m_K2_s": {"300 K": 9.3}, "doping_at_that_power_factor_per_cm3": {"300 K": 2e+20}, "seebeck_coefficient_at_that_power_factor_microvolt_per_K": {"300 K": -100}}, "gap_of_these_bands_eV": 3.79}, "structure": {"cell": {"a": 16.651, "b": 5.541, "c": 9.689, "beta": 125.02}, "sites": [["La", "4i", 0.1681, 0, 0.0008], ["Ta", "4i", 0.0846, 0, 0.2518], ["Ta", "4i", 0.2473, 0, 0.734], ["Ta", "4i", 0.424, 0, 0.26], ["O", "2a", 0, 0, 0], ["O", "2d", 0, 0.5, 0.5], ["O", "4i", 0.1656, 0, 0.4963], ["O", "4i", 0.3248, 0, 0.0004], ["O", "8j", 0.0091, 0.2406, 0.7673], ["O", "8j", 0.165, 0.2412, 0.233], ["O", "8j", 0.1734, 0.2495, 0.7703]], "relaxed_in": "r²SCAN", "starting_structure": "a calculated one from the Materials Project"}, "ground_state": {"method": "r²SCAN", "program": "dft", "energy_above_hull_meV_per_atom": 16, "magnetic_order": "none"}, "notes_on_the_results": {"notes": ["The bands are r²SCAN's, corrected by a fit to HSE06's own levels at 36 k-points. Near the edges the fit misses a point that is left out of it by about 4 meV, on average.", "The bands have a gap of 3.79 eV, against a gap of 2.81 eV in r²SCAN with spin–orbit coupling. HSE06 places f bands only roughly, so these results would be unreliable if the narrow f bands of La lay near a band edge, which this calculation doesn't tell.", "Within 0.3 eV of their bottom, the conduction bands have minima at Γ (one valley) and at the zone-boundary point k = (0, 0, 0.5) (one valley, 0.08 eV higher). Here k is in the reciprocal axes of the conventional cell. Valleys with a barrier of under 15 meV between them count as one.", "The values without an axis are for grains of all orientations side by side. In so low a symmetry the axes are the conductivity's principal ones, which are found anew at each doping and temperature. It can conduct under 5% as well along the third as it does at best, so the coefficient there is of little use.", "The highest power factor is sought among the dopings of 10¹⁷ to 10²¹ per cm³ that give the coefficient the carriers' own sign, and leave the Fermi level within 0.5 eV of the gap. At 300 K its coefficient is under 100 μV/K in size, so the carriers' own conduction of heat would leave a poor thermoelectric.", "The remaining notes are on the crystal's structure and ground state.", "The crystal lies 16 meV per atom above another structure of this formula, one built by analogy with a form of PrTa₃O₉, in space group P2_1/m.", "Another structure of this formula, a measured one (COD 1540895) in space group Pnma, lies 12 meV per atom below the crystal."]}, "run_times": {"this_property": ["r²SCAN+SOC single point with band energies, 8 runs (26 atoms, 36 k-points): from 18 s (bands at 6 k-points) to 77 s (bands at 66 k-points) on 16 vCPUs (AMD EPYC), summing to 6.7 min.", "Gaussian-process model of a hybrid's correction to the bands, 3 runs: 2 to 3 s each on 4 vCPUs (Intel Xeon), summing to 8 s.", "HSE06+SOC single point with band energies, 4 runs (26 atoms, 12 k-points, light settings): from 64 s to 1.8 min (both of those: bands at 9 k-points) on 32 vCPUs, summing to 6.2 min.", "BoltzTraP2, band interpolation and Boltzmann transport (26 atoms, 18 bands, 333 irreducible k-points): 5 s on 4 vCPUs (Intel Xeon).", "BoltzTraP2, band interpolation and search for valleys (26 atoms, 18 bands, 333 irreducible k-points): 4 s on 4 vCPUs (AMD EPYC).", "Together these used 5.1 vCPU-hours."]}}